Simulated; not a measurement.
{"material": "amorphous SiO₂/largely crystalline HfO₂ with an oxide layer of 50% Ce and 50% Sr", "family": "dipole layers between amorphous silica and largely crystalline hafnia", "design": {"dopant": "Sr", "codopant": "Ce", "share": 50}, "added_cations_1e14_per_cm2": {"Ce": 3.63, "Sr": 3.63}, "method": "Learned potentials made this structure. NEP89 quenched the two films, and PET-MAD relaxed them, and then, with every mass set to 25 u, melted the middle of the stack at 5000 K, held it at 3200 K for 4.5 ps, cooled it to 1400 K in 9 ps and then to 100 K, and relaxed it. r²SCAN at 500 eV (PAW, Γ point, dipole correction) then relaxed it for up to 12 steps, towards 0.12 eV/Å. Atoms tagged 0 stayed where the potentials put them, and those tagged 2 moved as one body. The undoped stacks' and crystalline oxides' values were calculated beforehand in the DFT code, with the same PAW files. A threshold shift is the vacuum step of a blank, which is the same stack with a layer of HfO₂, less this stack's.", "check_against_measurements": "This method missed its check: for six elements, differences between mean shifts were 0.32 V off, where 0.25 was allowed and predicting no change gives 0.44. That supports a large change's direction, and not its size. The other quantities are unchecked. No measured shift was compared for Ce. Measured with Sr alone, in other stacks: the most negative of five caps of unknown dose (Kirsch et al., Applied Physics Letters, 2008), whose shifts were 0.25 to 0.6 V in size (Sivasubramani et al., VLSI Symposium 2007).", "limits": "There is no silicon channel, gate metal or fixed charge, and the layer was put at the interface by hand. The potentials have no explicit long-range electrostatics. PET-MAD's energies favour large dipoles more than r²SCAN's do, so it probably exaggerates differences between layers. The slab's free faces can set its gap. The melt's height is fixed by an assumed volume for each oxide, which the added thickness mostly repeats.", "note": "This is one small glass. Its step scatters from glass to glass by 0.6 to 1.2 V, depending on the layer, so only the mean of many is a prediction. A state's shares are as the DFT code divides it among the atoms, and another division would give other shares.", "zero_of_the_shifts": "The blank only adds HfO₂ to HfO₂, which should shift nothing, yet its vacuum step lies 0.26 ± 0.05 V from that of the stack with no layer, for an unknown cause. So the zero of these shifts is unsure by about that much, and those from the blank were mostly more negative than the measured ones.", "threshold_shift_of_all_cells_V": {"mean": -0.709, "standard_error": 0.071, "cells": 123, "mean_from_the_stack_with_no_layer": -0.44}, "left_out_of_the_mean_because": "the gap was under 0.2 eV", "r2SCAN": {"vacuum_step_hafnia_less_silica_eV": -0.216, "slab_gap_eV": 0.049, "highest_filled_state_shares": {"O": 0.93, "Si": 0.0, "Hf": 0.04, "Ce": 0.03, "Sr": 0.0}, "lowest_empty_state_shares": {"O": 0.03, "Si": 0.0, "Hf": 0.0, "Ce": 0.97, "Sr": 0.0}, "threshold_shift_V": -1.68, "largest_force_left_eV_per_angstrom": 2.714, "dopants": {"Ce": {"effective_coordination_number": 4.58, "oxygen_bond_angstrom": 2.208, "share_of_its_oxygens_on_Si": 0.63, "share_of_its_oxygens_on_Hf": 0.32}, "Sr": {"effective_coordination_number": 5.54, "oxygen_bond_angstrom": 2.546, "share_of_its_oxygens_on_Si": 0.53, "share_of_its_oxygens_on_Hf": 0.53}}, "Si_O_Si_bridges": 39, "oxygens_on_one_Si": 19, "O_O_bonds": 0}, "structure_from_the_learned_potentials": {"cell_angstrom": [10.5, 10.5, 29.0], "elements": "O O O O Si Si O Si Si Si Si O O Si O O O O Si O O O Si O O O Si Si O Si Si Si Si O O O O Si O O O Si O Si O O O O Si O O O O O O Si Si O Si O O O O O Si O O O O Si O O Hf O O O O O O O O O O O O O O Hf O Hf O Hf O O Hf O O O O O Hf Hf O Hf O O O O O Hf O Hf Hf Hf O Hf O Hf O Hf O O O O O O Hf Hf Hf O Hf O O O Hf Hf Hf O O O O Hf Hf O O O O O O Ce Sr Ce O O O O Ce O O Sr Sr O Sr Ce", "tags": "11100110101111110100100100100100010101110111101110000011010011101010010111211112112221122211221212112121222222211222121212121112221211212112111211111111111111111111", "positions_angstrom": [[1.164, 4.864, 11.168], [8.282, 1.471, 12.801], [10.424, 1.882, 14.34], [1.158, 9.436, 7.208], [10.282, 9.322, 8.014], [6.549, 5.291, 12.536], [2.833, 0.411, 12.96], [3.871, 9.848, 6.522], [9.708, 0.846, 13.324], [7.702, 5.45, 6.473], [3.736, 0.269, 9.436], [7.169, 6.281, 16.143], [0.957, 6.966, 9.636], [0.606, 3.697, 12.279], [7.278, 3.985, 14.879], [8.779, 7.675, 18.087], [6.388, 6.367, 6.274], [1.703, 2.546, 11.899], [8.786, 3.986, 8.866], [4.925, 8.612, 6.352], [10.208, 4.704, 9.041], [4.45, 1.598, 8.843], [5.206, 7.167, 7.035], [6.922, 1.473, 10.849], [5.641, 7.363, 8.6], [8.546, 9.056, 5.434], [6.554, 2.879, 15.79], [4.771, 2.083, 7.33], [7.656, 3.997, 5.739], [1.049, 5.36, 9.632], [1.164, 9.407, 5.596], [3.706, 4.853, 7.93], [9.131, 0.048, 5.837], [4.765, 5.002, 9.179], [3.899, 6.18, 6.994], [8.068, 3.465, 10.133], [9.299, 10.493, 7.466], [1.555, 9.535, 19.233], [7.739, 6.021, 13.442], [7.815, 1.886, 16.247], [9.624, 7.906, 7.553], [6.434, 10.463, 11.019], [4.107, 7.079, 10.881], [7.95, 2.672, 11.621], [4.869, 10.166, 10.439], [0.422, 7.996, 5.188], [2.402, 0.565, 10.316], [6.538, 6.098, 10.929], [5.178, 6.404, 9.946], [3.931, 3.467, 7.098], [6.352, 2.299, 7.198], [4.395, 0.877, 6.287], [0.125, 0.099, 5.13], [2.744, 9.601, 5.337], [6.218, 9.853, 12.511], [1.793, 0.926, 11.837], [9.46, 7.758, 5.918], [7.359, 9.397, 10.175], [7.792, 2.586, 6.544], [8.871, 6.288, 5.697], [9.746, 7.68, 11.432], [1.067, 4.385, 13.685], [0.852, 10.046, 16.031], [8.246, 1.367, 5.555], [7.942, 5.439, 14.989], [8.867, 2.793, 7.755], [3.3, 7.679, 13.926], [2.251, 5.004, 8.629], [7.91, 5.144, 8.079], [0.622, 8.182, 10.703], [3.472, 9.816, 8.11], [10.458, 9.287, 9.603], [0.78, 4.487, 15.77], [3.55, 7.421, 18.002], [1.458, 9.526, 23.867], [5.524, 9.523, 19.834], [0.341, 9.583, 20.337], [3.171, 4.321, 18.304], [5.755, 5.802, 19.513], [6.701, 6.027, 23.87], [2.995, 9.504, 19.99], [1.893, 5.995, 16.216], [1.773, 7.775, 22.05], [9.516, 9.53, 23.817], [9.512, 6.035, 23.824], [0.685, 2.737, 20.132], [0.481, 6.05, 19.866], [5.553, 0.778, 23.438], [4.303, 4.285, 21.857], [8.145, 6.031, 22.348], [8.276, 4.335, 18.274], [4.649, 7.674, 19.612], [4.303, 0.778, 21.852], [7.029, 4.28, 22.054], [7.394, 6.155, 18.277], [7.028, 0.779, 22.054], [3.22, 6.071, 20.209], [4.259, 6.038, 23.815], [1.062, 8.165, 18.47], [9.518, 5.477, 15.405], [5.557, 4.279, 23.442], [4.641, 0.908, 19.56], [7.027, 7.78, 22.056], [4.516, 4.217, 19.788], [1.776, 0.778, 22.05], [9.555, 0.779, 21.864], [9.515, 2.529, 23.819], [6.702, 9.53, 23.87], [1.774, 4.282, 22.044], [2.891, 9.527, 22.334], [4.26, 9.53, 23.807], [10.02, 1.044, 19.835], [1.938, 2.622, 18.409], [0.31, 0.777, 23.445], [9.554, 4.282, 21.865], [5.553, 7.779, 23.442], [5.818, 2.654, 19.741], [0.311, 4.278, 23.445], [10.013, 2.423, 18.077], [0.308, 7.776, 23.448], [8.258, 9.231, 20.231], [1.457, 6.024, 23.868], [6.115, 7.792, 18.106], [1.458, 2.531, 23.861], [5.169, 5.546, 13.246], [3.254, 2.511, 20.217], [7.459, 2.356, 18.366], [2.894, 6.029, 22.337], [8.143, 9.529, 22.346], [4.26, 2.53, 23.806], [9.851, 4.274, 19.615], [6.702, 2.529, 23.866], [5.549, 1.902, 14.995], [9.17, 10.099, 14.236], [8.145, 2.529, 22.344], [9.818, 7.762, 19.826], [2.892, 2.531, 22.332], [8.5, 2.511, 20.214], [8.723, 0.446, 18.39], [9.556, 7.776, 21.864], [6.052, 3.464, 17.202], [2.012, 6.12, 18.404], [7.21, 9.494, 18.477], [4.302, 7.778, 21.854], [3.511, 1.326, 17.979], [0.64, 4.572, 17.931], [4.945, 9.563, 14.876], [0.247, 0.427, 12.105], [1.618, 2.68, 16.338], [6.834, 10.483, 14.71], [4.751, 7.257, 15.889], [8.236, 7.569, 10.007], [8.443, 6.094, 20.163], [1.843, 8.567, 11.602], [6.896, 3.747, 12.264], [7.603, 9.456, 16.353], [10.124, 1.026, 16.382], [1.182, 0.498, 18.57], [6.183, 0.729, 18.173], [3.278, 0.929, 15.51], [2.95, 5.716, 12.681], [9.588, 3.335, 11.983], [9.818, 8.116, 15.801], [3.931, 8.979, 12.642]]}, "structure_after_r2SCAN": {"cell_angstrom": [10.5, 10.5, 29.0], "elements": "O O O O Si Si O Si Si Si Si O O Si O O O O Si O O O Si O O O Si Si O Si Si Si Si O O O O Si O O O Si O Si O O O O Si O O O O O O Si Si O Si O O O O O Si O O O O Si O O Hf O O O O O O O O O O O O O O Hf O Hf O Hf O O Hf O O O O O Hf Hf O Hf O O O O O Hf O Hf Hf Hf O Hf O Hf O Hf O O O O O O Hf Hf Hf O Hf O O O Hf Hf Hf O O O O Hf Hf O O O O O O Ce Sr Ce O O O O Ce O O Sr Sr O Sr Ce", "tags": "11100110101111110100100100100100010101110111101110000011010011101010010111211112112221122211221212112121222222211222121212121112221211212112111211111111111111111111", "positions_angstrom": [[1.157, 4.944, 11.159], [8.323, 1.434, 12.57], [10.445, 1.958, 14.148], [1.158, 9.436, 7.208], [10.282, 9.322, 8.014], [6.636, 5.412, 12.481], [2.87, 0.366, 12.745], [3.871, 9.848, 6.522], [9.766, 0.9, 13.136], [7.702, 5.45, 6.473], [3.659, 0.308, 9.386], [7.126, 5.881, 15.954], [0.931, 6.978, 9.567], [0.566, 3.736, 12.202], [7.561, 3.672, 14.521], [8.869, 7.47, 17.753], [6.388, 6.367, 6.274], [1.677, 2.594, 11.772], [8.786, 3.986, 8.866], [4.925, 8.612, 6.352], [10.232, 4.629, 9.048], [4.45, 1.598, 8.843], [5.206, 7.167, 7.035], [6.573, 1.599, 11.007], [5.641, 7.363, 8.6], [8.546, 9.056, 5.434], [6.728, 2.514, 15.304], [4.771, 2.083, 7.33], [7.656, 3.997, 5.739], [1.028, 5.375, 9.604], [1.164, 9.407, 5.596], [3.706, 4.853, 7.93], [9.131, 0.048, 5.837], [4.821, 4.95, 9.135], [3.899, 6.18, 6.994], [8.091, 3.308, 10.073], [9.299, 10.493, 7.466], [1.665, 9.301, 18.864], [7.949, 5.934, 13.337], [7.89, 1.42, 15.781], [9.624, 7.906, 7.553], [6.316, 10.543, 10.75], [4.071, 6.892, 10.825], [7.82, 2.728, 11.59], [4.703, 10.17, 10.476], [0.422, 7.996, 5.188], [2.288, 0.646, 10.146], [6.571, 6.2, 10.894], [5.205, 6.35, 9.88], [3.931, 3.467, 7.098], [6.352, 2.299, 7.198], [4.395, 0.877, 6.287], [0.125, 0.099, 5.13], [2.744, 9.601, 5.337], [6.74, 9.286, 11.877], [1.804, 0.963, 11.699], [9.46, 7.758, 5.918], [7.228, 9.955, 9.438], [7.792, 2.586, 6.544], [8.871, 6.288, 5.697], [9.77, 7.718, 11.488], [1.159, 4.332, 13.6], [1.241, 9.823, 15.62], [8.246, 1.367, 5.555], [8.049, 5.18, 14.834], [8.867, 2.793, 7.755], [3.073, 7.367, 13.67], [2.251, 5.004, 8.629], [7.91, 5.144, 8.079], [0.607, 8.159, 10.624], [3.472, 9.816, 8.11], [10.319, 9.274, 9.623], [0.768, 4.116, 15.614], [3.64, 7.155, 17.646], [1.59, 9.29, 23.534], [5.67, 9.308, 19.521], [0.491, 9.35, 20.005], [3.415, 4.101, 17.936], [5.86, 5.664, 19.278], [6.832, 5.792, 23.537], [3.099, 9.186, 19.62], [1.69, 5.804, 16.03], [1.904, 7.54, 21.717], [9.647, 9.295, 23.484], [9.644, 5.799, 23.491], [0.758, 2.383, 19.698], [0.554, 5.817, 19.465], [5.685, 0.542, 23.105], [4.434, 4.049, 21.524], [8.276, 5.795, 22.015], [8.332, 4.164, 18.034], [4.698, 7.505, 19.289], [4.434, 0.542, 21.519], [7.16, 4.044, 21.721], [7.475, 5.987, 18.033], [7.159, 0.543, 21.721], [3.309, 5.854, 19.886], [4.39, 5.802, 23.482], [1.135, 7.961, 18.066], [9.582, 5.216, 15.352], [5.688, 4.044, 23.108], [4.892, 0.718, 19.293], [7.158, 7.544, 21.723], [4.695, 4.041, 19.494], [1.908, 0.542, 21.717], [9.687, 0.544, 21.531], [9.646, 2.293, 23.486], [6.833, 9.294, 23.537], [1.905, 4.046, 21.711], [3.022, 9.291, 22.001], [4.391, 9.295, 23.474], [10.071, 0.733, 19.488], [2.241, 2.369, 18.166], [0.442, 0.542, 23.112], [9.686, 4.046, 21.532], [5.684, 7.543, 23.109], [5.951, 2.5, 19.389], [0.442, 4.043, 23.112], [9.782, 2.223, 17.617], [0.44, 7.541, 23.115], [8.398, 9.072, 19.896], [1.589, 5.788, 23.535], [6.176, 7.603, 17.787], [1.589, 2.296, 23.528], [5.364, 5.861, 13.329], [3.416, 2.304, 19.896], [7.61, 2.172, 17.903], [3.025, 5.794, 22.004], [8.274, 9.294, 22.013], [4.392, 2.294, 23.473], [9.939, 3.983, 19.299], [6.833, 2.293, 23.532], [5.714, 1.603, 14.446], [9.362, 10.088, 14.024], [8.277, 2.293, 22.011], [9.938, 7.541, 19.499], [3.024, 2.295, 21.999], [8.601, 2.183, 19.86], [9.115, -0.086, 17.868], [9.687, 7.54, 21.531], [6.216, 3.109, 16.704], [2.132, 5.843, 18.11], [7.368, 9.226, 18.12], [4.434, 7.542, 21.521], [3.765, 1.024, 17.696], [0.865, 4.098, 17.765], [4.989, 9.269, 14.311], [0.257, 0.483, 11.909], [1.738, 2.322, 16.107], [7.03, 10.143, 14.31], [4.936, 7.064, 15.572], [7.927, 8.218, 10.499], [8.552, 5.926, 19.867], [1.836, 8.657, 11.424], [6.74, 3.853, 12.112], [7.56, 9.059, 15.912], [10.345, 0.699, 16.064], [1.332, 0.288, 18.223], [6.461, 0.496, 17.931], [3.438, 0.649, 15.247], [3.222, 5.211, 12.574], [9.506, 3.497, 12.01], [10.499, 7.722, 15.684], [3.826, 8.711, 12.503]]}, "run_times": ["melt and quench of 2 cells with the learned potential PET-MAD, 64 runs (164 atoms): 2,319 to 6,924 s each on 4 vCPUs (AMD EPYC, Intel Xeon).", "r²SCAN relaxation, 128 runs (164 atoms): 512 to 8,379 s each on 16 vCPUs (AMD EPYC, Intel Xeon).", "HSE06 single point, 4 runs (164 atoms): 915 to 1,430 s each on 16 vCPUs (Intel Xeon)."]}